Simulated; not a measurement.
{"film": "amorphous In–Ga–Zn oxide (In:Ga:Zn = 4:2:3)", "defect": "an oxygen vacancy", "method": "Plane-wave PAW DFT in VASP 6.6.1, with the potentials In_d, Ga_d_GW, Zn, O and H, at 450 eV, in a periodic amorphous cell of about 72 metal atoms, made self-consistent at the one k-point (¼, ¼, ¼). Each run begins with a rough one in PBEsol, which in a charged cell gives a BRMIX warning, as it starts from neutral atoms. Every run is a single point at a structure that r²SCAN relaxed in our DFT code, in a cell that a learned potential had quenched. A defect's structure is a minimum from a search about one site. It needn't be the lowest there, nor its charge the stable one. The cell has one defect for about 100 O, and a uniform background cancels any charge. Its O are matched to the perfect film's by the least movement, which also names any vacant site, and a distance from the defect is from the nearest of that site and its H. The O K edge is the absorption of X-rays by one O's 1s electron, in the dipole approximation, as the mean of three polarisations. The cell is made self-consistent, without spin, with a whole 1s electron or half of one taken from that O and from the cell, in the meta-GGA r²SCAN or LAK. With that density held, the empty levels are found at four special k-points. A line's energy is its level, plus the cost in total energy of the whole hole in the same functional, plus one constant for each method, which puts crystalline ZnO's highest peak at 537.6 eV, the median of seven published spectra, which span 1.1 eV. Lines are Gaussians, 1 eV wide at half height, and there are no vibrations or excitations of a second electron. Everything is for 528 to 548 eV. The edge is where the cross-section first reaches 0.25 Mb, the mean energy is weighted by it, and a peak is a maximum that stands out by 3% of the highest. An initial-state shift is the depth of r²SCAN's 1s level with no hole, less the mean in the perfect cell. For that, the levels of the half of the atoms that lie furthest from the defect are aligned with the perfect cell's. The O is the hydroxyl's, or at a vacancy the one within 4 Å whose level the vacancy changes most, up or down. It's compared with the O at the same site of the perfect film. A film's spectrum would be the mean over all its O. The initial-state shifts aren't corrected for the charged defect's periodic images or background. In, Ga and Zn count as bonded to O within 2.65, 2.35 and 2.5 Å, and to H within 2.45, 2.2 and 2.25, and H to O within 1.3.", "film's_making": "The film is modelled by 6 cubic, periodic and stoichiometric cells of 168 atoms, with no surface and no hydrogen of their own. A learned potential cooled each from a melt, at 10 K/ps from 1,900 to 700 K, at no pressure. 2 more of this film's cells were dropped for beginning to crystallise. r²SCAN relaxed the cells to zero pressure, though a cube keeps a shear stress of about 1 GPa, and aged them: it put a vacancy (neutral, and +2) or a proton at each O, or a hydride beside each metal atom, relaxed, undid that and relaxed again, and kept any form that was over 0.04 eV lower with no O–O or metal–metal bond. A wider search can still find lower ones. A sputtered or ALD film isn't made so, and its structure may differ.", "known_errors": "At three sites in r²SCAN with a whole hole, a 3×3×3 mesh in place of the four k-points changed the cross-section by 1% on average, and moved the edge and peaks by at most 0.1 eV, though a faint peak can come or go. No larger cell was tried, and no second code has repeated a spectrum.", "lab_check": "Six measured peaks of crystalline β-Ga₂O₃, In₂O₃ and Mg(OH)₂ were compared with our nearest ones. On the scale that we had fixed beforehand, from the highest peaks of ZnO and MgO, r²SCAN's with a whole hole were 1.0 eV off on average, or 30% of the peaks' spacing, which misses our bar of 15%. That matched different peaks of MgO, so after seeing the spectra we set the scale here on ZnO alone. On it the miss is 0.5 eV (15%) with a whole hole in either functional, which is no fresh test. Half a hole does as well on the oxides, but gives no separate first peak in the hydroxide. The heights weren't checked, and we found no measured spectrum of a film like these or of a defect.", "series": "O K edges: oxygen vacancies in amorphous In–Ga–Zn oxide (In:Ga:Zn = 4:2:3)", "cell": {"name": "cell 4, site 132", "atoms_with_no_defect": "In32 Ga16 Zn24 O96", "side_Å": 12.96, "film's_density_g/cm³": 6.04}, "charge": "+2", "metals_about_the_vacant_site_in_the_perfect_film": "In2Zn2", "atoms_within_4_Å_of_the_defect_or_described_below,_by_their_numbers_in_this_cell,_xyz_in_Å": "the vacant site: 0.00 0.00 0.00; In 31: -0.24 -1.12 1.93; Zn 66: 2.22 0.36 0.43; Zn 63: -0.05 2.15 -0.97; O 100: -2.22 -0.35 -0.89; In 6: -0.86 -1.78 -1.48; O 140: 1.75 -1.32 1.35; O 104: 1.85 1.36 -1.17; O 117: 1.33 1.42 1.85; O 83: -0.09 -2.71 0.30; O 144: 0.95 -1.28 -2.38; O 114: -1.87 0.18 2.17; O 86: -1.86 2.58 -0.35; O 118: -0.47 1.56 -2.81; In 0: -3.00 1.28 0.79; In 2: 1.33 0.60 -3.15; Ga 44: 1.95 -3.10 0.72; Zn 53: -2.47 0.65 -2.77; Zn 69: 1.67 3.23 1.28; O 160: 0.55 3.86 -0.25", "O": "atom 104", "is": "the most changed O within 4 Å", "neighbours_(and_how_many_O_each_metal_has)": "Zn at 1.93 Å (4 O), Zn at 2.06 Å (4 O), Zn at 2.07 Å (4 O), In at 2.18 Å (5 O)", "from_the_defect_Å": 2.58, "in_the_perfect_film": "Zn at 1.93 Å (4 O), Zn at 1.96 Å (5 O), In at 2.12 Å (5 O), Zn at 2.32 Å (5 O)", "moved_from_there_Å": 0.23, "initial-state_shift_in_r²SCAN_eV": 0.29, "of_which_the_change_from_the_perfect_film_eV": 0.83, "absorption_in_the_perfect_film": {"cross-section_in_Mb_at_every_0.5_eV_from_528_eV": {"r²SCAN, whole hole": "0.00 0.00 0.00 0.00 0.01 0.05 0.14 0.26 0.36 0.45 0.55 0.69 0.81 0.81 0.77 0.81 0.96 1.00 0.80 0.68 0.65 0.67 0.71 0.69 0.61 0.55 0.56 0.58 0.53 0.48 0.44 0.35 0.26 0.22 0.22 0.24 0.26 0.29 0.33 0.35 0.36", "r²SCAN, half a hole": "0.00 0.00 0.00 0.02 0.05 0.12 0.21 0.28 0.35 0.44 0.56 0.65 0.73 0.79 0.81 0.89 1.06 1.06 0.94 0.83 0.81 0.89 0.92 0.85 0.76 0.75 0.78 0.73 0.65 0.62 0.57 0.45 0.32 0.28 0.28 0.29 0.32 0.35 0.37 0.39 0.39", "LAK, whole hole": "0.00 0.00 0.00 0.00 0.02 0.06 0.16 0.27 0.35 0.44 0.55 0.70 0.80 0.79 0.77 0.82 0.95 0.93 0.74 0.65 0.62 0.64 0.68 0.67 0.59 0.52 0.53 0.56 0.50 0.45 0.42 0.35 0.26 0.22 0.22 0.24 0.25 0.29 0.32 0.35 0.36"}, "peaks_in_eV_(and_Mb)": {"r²SCAN, whole hole": "534.2 (0.83), 536.3 (1.02), 539.1 (0.71), 541.4 (0.59)", "r²SCAN, half a hole": "536.2 (1.09), 538.9 (0.92)", "LAK, whole hole": "534.2 (0.81), 536.2 (0.98), 539.2 (0.69), 541.4 (0.56)"}, "edge_eV": {"r²SCAN, whole hole": 531.44, "r²SCAN, half a hole": 531.28, "LAK, whole hole": 531.41}, "mean_energy_eV": {"r²SCAN, whole hole": 538.39, "r²SCAN, half a hole": 538.64, "LAK, whole hole": 538.36}}, "absorption_with_the_defect": {"cross-section_in_Mb_at_every_0.5_eV_from_528_eV": {"r²SCAN, whole hole": "0.00 0.00 0.00 0.00 0.00 0.01 0.06 0.20 0.41 0.59 0.72 0.82 0.95 1.01 0.95 0.83 0.69 0.68 0.76 0.71 0.65 0.66 0.64 0.63 0.63 0.55 0.50 0.50 0.50 0.47 0.42 0.39 0.33 0.32 0.32 0.30 0.29 0.32 0.34 0.36 0.37", "r²SCAN, half a hole": "0.00 0.00 0.00 0.00 0.01 0.05 0.15 0.28 0.40 0.52 0.64 0.83 0.96 1.01 1.04 0.95 0.83 0.88 0.90 0.84 0.80 0.77 0.79 0.85 0.80 0.71 0.67 0.65 0.61 0.58 0.54 0.46 0.41 0.40 0.37 0.35 0.36 0.38 0.40 0.40 0.42", "LAK, whole hole": "0.00 0.00 0.00 0.00 0.00 0.02 0.08 0.24 0.45 0.61 0.70 0.81 0.95 0.99 0.90 0.78 0.66 0.66 0.72 0.66 0.63 0.64 0.60 0.60 0.61 0.55 0.49 0.47 0.47 0.45 0.41 0.38 0.33 0.31 0.32 0.30 0.29 0.31 0.33 0.35 0.36"}, "peaks_in_eV_(and_Mb)": {"r²SCAN, whole hole": "534.5 (1.01), 537.0 (0.76)", "r²SCAN, half a hole": "534.9 (1.04), 536.8 (0.91), 539.5 (0.85)", "LAK, whole hole": "534.3 (0.99), 537.0 (0.72)"}, "edge_eV": {"r²SCAN, whole hole": 531.63, "r²SCAN, half a hole": 531.4, "LAK, whole hole": 531.53}, "mean_energy_eV": {"r²SCAN, whole hole": 538.4, "r²SCAN, half a hole": 538.63, "LAK, whole hole": 538.35}}, "change_from_the_perfect_film_eV": {"edge": {"r²SCAN, whole hole": 0.19, "r²SCAN, half a hole": 0.12, "LAK, whole hole": 0.12}, "mean energy": {"r²SCAN, whole hole": 0.01, "r²SCAN, half a hole": -0.01, "LAK, whole hole": 0.0}}, "run_times": ["r²SCAN ground state, with core levels and field gradients, in VASP, 2 runs (167 to 168 atoms): 431 to 695 s each on 16 vCPUs (AMD EPYC).", "r²SCAN single point with a core hole, and its absorption at that density, in VASP, 2 runs (167 to 168 atoms): 2,699 to 3,211 s each on 16 vCPUs (AMD EPYC, Intel Xeon).", "r²SCAN single point with half a core hole, and its absorption at that density, in VASP, 2 runs (167 to 168 atoms): 1,968 to 2,081 s each on 16 vCPUs (AMD EPYC, Intel Xeon).", "LAK single point with a core hole, and its absorption at that density, in VASP, 2 runs (167 to 168 atoms): 1,614 to 1,620 s each on 16 vCPUs (AMD EPYC, Intel Xeon).", "LAK ground state, with core levels and field gradients, in VASP, 2 runs (167 to 168 atoms): 510 to 1,011 s each on 16 vCPUs (Intel Xeon)."]}